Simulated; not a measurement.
{"material": "5 layers of BN, stacked as Ab Ba Cb Ba Ab", "series": ["5 layers of BN: the stacking changes"], "method": "Plane-wave PAW DFT in VASP, with static nuclei and a dipole correction, for a free-standing stack. It's relaxed in r²SCAN+rVV10 at 550 eV and 15×15 k-points, and again in each of rev-vdW-DF2, optB86b-vdW and LDA, on that method's own lattice. The lattice is the lone layer's. HSE06-D3(BJ) gives single points on the r²SCAN+rVV10 structures, at 450 eV and 12×12 k-points. Levels are generalised Kohn–Sham ones, on the mesh and the lines of symmetry, or for HSE06 on its mesh and at the main method's edges and valleys. Spin–orbit coupling is left out unless it's named, and starts with spin were tried in r²SCAN+rVV10. Each layer's type of structure is assumed, and it may never have been made in that form. The stacking is chosen, and keeps its threefold symmetry. It needn't be the lowest. The FFT grids are set by hand, so that compared runs share them, and VASP warns wherever one is under its accurate size.", "definitions": "A stacking's letters are its planes' sites from the bottom, with capitals for the anions and a space between layers. Two layers are parallel if the sites run the same way from the first plane of each to its second. The binding energy is against the layers alone on the same lattice, per area of one interface, and a spacing is between the facing planes of atoms. The potential's step is the electrostatic potential in the vacuum above less that below, and so is positive where the dipole points up. An electron's vacuum level is that much higher below than above. The polarisation is the dipole per area, which is ε₀ times the step. The moved electrons are those that cross the middle of a gap as the layers are put together.", "known_errors": ["Against measurements, r²SCAN+rVV10's mean absolute error, as a share of their mean, is 16% for the steps of BN's and four dichalcogenides' parallel stacks of 2 to 6 layers (chiefly Wang et al., arXiv:2108.07659, and Cao et al., arXiv:2407.20303; 14 values, mostly too low; 18% in changes between like cases, with 13 of 16 the right way; mark met); 0.3% for hexagonal layers' lattice constants, against their bulk crystals' (11 values, mostly too high; 2.2% in changes between like cases, with 53 of 53 the right way; mark met); 1.6% for the distances between layers' middles, against their bulk crystals' (13 values, mostly too high; 3.4% in changes between like cases, with 67 of 67 the right way; mark met). The marks are our own, and were set beforehand.", "r²SCAN+rVV10's steps are 10% off measured ones in bilayers and 20% in thicker stacks, for BN and dichalcogenides. It puts MoS₂'s above those of WS₂, MoSe₂ and WSe₂, where the one study of all four puts it lowest.", "The LDA has no long-range dispersion. Its binding energies in an early sample of bilayers differ from r²SCAN+rVV10's by 34% (144 cases, mostly below, and 50% at worst).", "Band edges and gaps weren't checked against measurements. These methods' gaps, HSE06's included, are usually under a free layer's quasiparticle gap."], "layers": [{"layer": "BN", "structure": "a flat honeycomb", "r²SCAN+rVV10": {"own_lattice_constant_A": 2.498, "strain_percent": 0.0, "size_of_its_own_step_V": 0.0}}], "each_layer_against_the_one_below": ["antiparallel", "parallel", "parallel", "antiparallel"], "lattice_constant_A": {"r²SCAN+rVV10": 2.498, "rev-vdW-DF2": 2.509, "optB86b-vdW": 2.51, "LDA": 2.489}, "binding_energy_meV_per_A2": {"r²SCAN+rVV10": 21.43, "LDA": 10.14}, "spacings_from_the_bottom_A": {"r²SCAN+rVV10": [3.289, 3.262, 3.262, 3.289], "rev-vdW-DF2": [3.289, 3.259, 3.259, 3.289], "optB86b-vdW": [3.275, 3.248, 3.248, 3.275], "LDA": [3.253, 3.23, 3.23, 3.253]}, "potential's_step_mV": {"r²SCAN+rVV10": 0.0, "rev-vdW-DF2": 0.0, "optB86b-vdW": 0.0, "LDA": 0.0, "HSE06-D3(BJ)": 0.0}, "methods_agree_on_its_sign": "too small to tell", "polarisation_pC_per_m": {"r²SCAN+rVV10": 0.0, "rev-vdW-DF2": 0.0, "optB86b-vdW": 0.0, "LDA": 0.0, "HSE06-D3(BJ)": 0.0}, "rise_of_the_mean_potential_at_the_atoms_from_each_layer_to_the_next_mV": {"r²SCAN+rVV10": [22.5, -117.9, 117.9, -22.5], "rev-vdW-DF2": [24.2, -132.9, 132.9, -24.2], "rev-vdW-DF2 with spin–orbit coupling": [24.2, -132.9, 132.9, -24.2], "optB86b-vdW": [19.2, -137.6, 137.6, -19.2], "LDA": [12.7, -140.4, 140.4, -12.7], "HSE06": [19.0, -112.3, 112.3, -19.0]}, "electrons_moved_up_across_each_gap_1e12_per_cm2": {"r²SCAN+rVV10": [-0.17, 3.27, -3.27, 0.17]}, "gap_eV": {"r²SCAN+rVV10": 4.809, "rev-vdW-DF2": 4.18, "rev-vdW-DF2 with spin–orbit coupling": 4.18, "optB86b-vdW": 4.19, "LDA": 4.045, "HSE06": 5.542}, "valence_and_conduction_edges_against_the_vacuum_above_eV": {"r²SCAN+rVV10": [-6.019, -1.209], "rev-vdW-DF2": [-5.95, -1.77], "rev-vdW-DF2 with spin–orbit coupling": [-5.95, -1.77], "optB86b-vdW": [-5.913, -1.723], "LDA": [-6.035, -1.99], "HSE06": [-6.554, -1.012]}, "their_places": {"r²SCAN+rVV10": ["0.95 of the way from Γ to K, with 2%, 9%, 77%, 9% and 2% on the layers from the bottom", "M, with 13%, 25%, 25%, 25% and 13% on the layers from the bottom"], "rev-vdW-DF2 with spin–orbit coupling": ["K, with 0%, 0%, 100%, 0% and 0% on the layers from the bottom", "M, with 14%, 24%, 23%, 24% and 14% on the layers from the bottom"], "HSE06": ["0.95 of the way from Γ to K, with 3%, 10%, 73%, 10% and 3% on the layers from the bottom", "M, with 14%, 24%, 25%, 24% and 14% on the layers from the bottom"]}, "r²SCAN+rVV10_structure": {"cell_A": [[2.1632, -1.2489, 0.0], [2.1632, 1.2489, 0.0], [0.0, 0.0, 27.0]], "fractional_positions": {"N": "0.0000 0.0000 0.2573; 0.3333 0.3333 0.3792; 0.6667 0.6667 0.5000; 0.3333 0.3333 0.6208; 0.0000 0.0000 0.7427", "B": "0.3333 0.3333 0.2574; 0.0000 0.0000 0.3792; 0.3333 0.3333 0.5000; 0.0000 0.0000 0.6208; 0.3333 0.3333 0.7426"}}, "run_times": ["r²SCAN+rVV10 relaxation in VASP, 3 runs (2 atoms): 38 to 86 s each on 8 vCPUs (AMD EPYC).", "r²SCAN+rVV10 relaxation in VASP (10 atoms): 613 s on 16 vCPUs (AMD EPYC).", "r²SCAN+rVV10 single point and bands in VASP (10 atoms): 152 s on 32 vCPUs (AMD EPYC).", "rev-vdW-DF2 relaxation in VASP, 3 runs (2 to 10 atoms): 40 to 492 s each on 8 vCPUs (AMD EPYC).", "rev-vdW-DF2 single point and bands in VASP (10 atoms): 96 s on 16 vCPUs (Intel Xeon).", "rev-vdW-DF2 single point and bands with spin–orbit coupling in VASP (10 atoms): 368 s on 32 vCPUs (AMD EPYC).", "optB86b-vdW relaxation in VASP, 3 runs (2 to 10 atoms): 53 to 478 s each on 8 vCPUs (AMD EPYC).", "optB86b-vdW single point and bands in VASP (10 atoms): 157 s on 16 vCPUs (AMD EPYC).", "LDA relaxation in VASP, 3 runs (2 to 10 atoms): 17 to 225 s each on 8 vCPUs (AMD EPYC).", "LDA single point and bands in VASP (10 atoms): 63 s on 16 vCPUs (AMD EPYC).", "r²SCAN+rVV10 single points with spin in VASP (10 atoms): 401 s on 16 vCPUs (AMD EPYC).", "r²SCAN+rVV10 single points of the layers, together and alone, in VASP (10 atoms): 353 s on 16 vCPUs (Intel Xeon).", "HSE06-D3(BJ) single point in VASP (10 atoms): 488 s on 32 vCPUs (AMD EPYC)."]}